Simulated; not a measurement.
{"material": "amorphous SiO₂/largely crystalline HfO₂ with an oxide layer of 50% Ca and 50% Dy", "family": "dipole layers between amorphous silica and largely crystalline hafnia", "design": {"dopant": "Ca", "codopant": "Dy", "share": 50}, "added_cations_1e14_per_cm2": {"Ca": 3.63, "Dy": 3.63}, "method": "Learned potentials made this structure. NEP89 quenched the two films, and PET-MAD relaxed them, and then, with every mass set to 25 u, melted the middle of the stack at 5000 K, held it at 3200 K for 4.5 ps, cooled it to 1400 K in 9 ps and then to 100 K, and relaxed it. r²SCAN in our DFT code at 500 eV (PAW, Γ point, dipole correction) then relaxed it for up to 12 steps, towards 0.12 eV/Å. Atoms tagged 0 stayed where the potentials put them, and those tagged 2 moved as one body. The undoped stacks' and crystalline oxides' values were calculated beforehand in our DFT code, with the same PAW files. A threshold shift is the vacuum step of a blank, which is the same stack with a layer of HfO₂, less this stack's. The learned potential is poor for open 4f shells, so it melted Y in place of Dy, and only the DFT relaxation tells the two apart. There Dy is trivalent, with its 4f electrons held in the core, so their levels are left out of the gap.", "check_against_measurements": "This method missed its check: for six elements, differences between mean shifts were 0.32 V off, where 0.25 was allowed and predicting no change gives 0.44. That supports a large change's direction, and not its size. The other quantities are unchecked. No measured shift was compared for Ca. Measured with Dy alone, in other stacks: about −0.25 V from a 1 nm cap, of which an unknown share reached the interface (Van Elshocht et al., Journal of Vacuum Science and Technology B 27, 209, 2009).", "limits": "There is no silicon channel, gate metal or fixed charge, and the layer was put at the interface by hand. The potentials have no explicit long-range electrostatics. PET-MAD's energies favour large dipoles more than r²SCAN's do, so it probably exaggerates differences between layers. The slab's free faces can set its gap. The melt's height is fixed by an assumed volume for each oxide, which the added thickness mostly repeats.", "note": "This is one small glass. Its step scatters from glass to glass by 0.6 to 1.2 V, depending on the layer, so only the mean of many is a prediction. A state's shares are as our DFT code divides it among the atoms, and another division would give other shares.", "caution": "Some of these results are doubtful; see the notes after them.", "zero_of_the_shifts": "The blank only adds HfO₂ to HfO₂, which should shift nothing, yet its vacuum step lies 0.26 ± 0.05 V from that of the stack with no layer, for an unknown cause. So the zero of these shifts is unsure by about that much, and those from the blank were mostly more negative than the measured ones.", "threshold_shift_of_all_cells_V": {"mean": -0.68, "standard_error": 0.082, "cells": 128, "mean_from_the_stack_with_no_layer": -0.415}, "r2SCAN": {"vacuum_step_hafnia_less_silica_eV": -0.257, "slab_gap_eV": 3.895, "highest_filled_state_shares": {"O": 0.96, "Si": 0.0, "Hf": 0.04, "Dy": 0.0, "Ca": 0.0}, "lowest_empty_state_shares": {"O": 0.57, "Si": 0.02, "Hf": 0.26, "Dy": 0.08, "Ca": 0.07}, "threshold_shift_V": -0.759, "largest_force_left_eV_per_angstrom": 0.085, "dopants": {"Ca": {"effective_coordination_number": 5.32, "oxygen_bond_angstrom": 2.361, "share_of_its_oxygens_on_Si": 0.36, "share_of_its_oxygens_on_Hf": 0.82}, "Dy": {"effective_coordination_number": 5.49, "oxygen_bond_angstrom": 2.256, "share_of_its_oxygens_on_Si": 0.35, "share_of_its_oxygens_on_Hf": 0.71}}, "Si_O_Si_bridges": 42, "oxygens_on_one_Si": 12, "O_O_bonds": 0}, "structure_from_the_learned_potentials": {"cell_angstrom": [10.5, 10.5, 29.0], "elements": "O Si O O O Si Si Si Si O O Si O O O O Si O O O O O O Si O Si O O O O O Si O O O O Si O O Si O O Si O Si Si O O O Si Si Si Si O Si Si O Si O O O Si Si O O O O O O O O O O Hf O O O Hf Hf Hf O O O Hf O O O O Hf Hf Hf Hf O Hf Hf O O O O O Hf Hf O O O Hf Hf Hf O O O O O O O Hf O O O O O O O Hf O O Hf Hf Hf O O Hf O O O O Hf O O O O O O Hf O O Dy Dy Ca Dy O O O O Ca O O O Dy Ca Ca O", "tags": "100111011111110000011000110101110111101010111000010100011101000001110001222211122121211111112122112221212221222211121112211212122111221122112212111111111111111111", "positions_angstrom": [[5.774, 0.863, 10.998], [4.524, 10.298, 5.834], [1.972, 4.996, 6.38], [3.326, 0.09, 9.828], [1.634, 4.955, 10.581], [1.234, 7.766, 13.626], [3.104, 3.962, 6.95], [6.895, 9.008, 16.721], [5.706, 9.705, 11.139], [0.876, 8.712, 10.223], [9.131, 3.546, 15.042], [0.785, 9.711, 11.492], [2.68, 2.631, 10.0], [6.93, 5.213, 10.595], [4.598, 0.019, 7.472], [3.506, 0.895, 5.171], [0.924, 6.164, 6.845], [7.426, 4.479, 6.227], [9.435, 8.549, 8.544], [1.582, 9.139, 12.777], [7.267, 9.308, 11.474], [1.912, 10.171, 6.776], [0.801, 6.593, 8.415], [9.848, 1.529, 6.178], [9.942, 6.554, 10.51], [5.382, 5.708, 14.238], [3.828, 8.836, 5.61], [8.047, 1.316, 12.119], [4.62, 3.964, 6.283], [0.991, 6.577, 12.573], [4.244, 4.647, 10.845], [10.49, 7.607, 9.391], [3.237, 8.404, 8.129], [7.452, 2.706, 10.059], [6.833, 10.231, 17.836], [5.616, 5.979, 12.644], [2.769, 1.256, 10.846], [7.57, 10.186, 7.427], [10.016, 4.487, 12.249], [2.565, 8.672, 6.654], [9.765, 9.862, 12.079], [9.697, 3.078, 6.585], [6.757, 2.076, 11.369], [4.771, 9.231, 12.308], [5.676, 4.811, 11.555], [2.15, 1.126, 6.054], [9.974, 0.565, 7.492], [9.91, 5.659, 6.462], [6.497, 2.114, 6.814], [2.95, 4.221, 9.963], [7.138, 0.727, 6.244], [8.444, 10.383, 11.341], [8.919, 4.444, 6.933], [8.658, 4.427, 8.552], [4.135, 9.626, 8.757], [7.344, 4.185, 9.424], [5.367, 9.09, 9.663], [0.387, 5.564, 11.442], [6.092, 4.233, 8.43], [1.215, 0.732, 11.156], [2.488, 2.455, 6.95], [8.942, 10.105, 8.31], [6.124, 3.7, 6.886], [1.508, 7.546, 6.171], [8.492, 1.073, 5.399], [4.085, 4.708, 14.37], [8.755, 0.224, 9.797], [4.957, 7.023, 15.053], [3.309, 4.565, 8.416], [6.03, 0.002, 5.298], [0.724, 1.404, 5.321], [2.537, 3.204, 16.762], [3.623, 2.622, 22.011], [5.374, 3.739, 22.292], [0.127, 5.149, 21.81], [5.367, 5.11, 23.761], [6.305, 7.713, 17.455], [7.375, 0.058, 19.79], [6.857, 3.635, 19.249], [7.126, 1.156, 23.402], [7.124, 10.4, 21.82], [10.383, 7.22, 18.772], [1.872, 10.36, 23.774], [7.119, 3.491, 15.92], [7.121, 7.873, 22.003], [3.87, 7.719, 18.998], [2.55, 7.628, 14.504], [1.12, 2.199, 14.782], [0.118, 9.81, 19.569], [3.61, 3.482, 18.64], [9.144, 5.56, 18.522], [2.038, 6.917, 18.935], [3.612, 5.15, 21.811], [10.284, 7.888, 16.644], [8.877, 3.738, 22.295], [8.87, 5.113, 23.762], [0.083, 2.058, 17.401], [5.052, 3.975, 20.049], [8.879, 10.36, 23.772], [5.374, 10.361, 23.775], [5.371, 8.991, 22.302], [5.354, 1.09, 16.492], [3.62, 10.398, 21.818], [0.289, 4.438, 18.176], [0.126, 2.623, 22.013], [3.617, 6.401, 23.396], [1.874, 3.74, 22.299], [0.17, 2.667, 19.363], [0.125, 10.401, 21.814], [0.12, 7.875, 22.006], [5.377, 2.303, 23.822], [1.866, 7.553, 23.826], [2.01, 3.395, 19.961], [3.931, 1.265, 18.044], [5.764, 9.114, 20.114], [3.625, 1.154, 23.402], [8.94, 3.751, 20.046], [7.188, 5.84, 19.214], [1.408, 0.869, 19.299], [1.876, 2.303, 23.829], [5.372, 7.551, 23.824], [8.449, 8.905, 16.324], [9.221, 0.955, 19.356], [7.119, 6.404, 23.391], [8.801, 9.071, 20.175], [7.116, 5.149, 21.806], [0.421, 3.637, 16.116], [8.872, 8.991, 22.298], [0.126, 1.152, 23.402], [0.281, 9.726, 17.493], [6.487, 1.741, 19.561], [5.765, 7.302, 19.252], [7.128, 2.624, 22.008], [8.867, 7.553, 23.823], [5.318, 2.486, 15.106], [1.775, 8.733, 20.103], [1.87, 8.991, 22.299], [3.619, 7.874, 22.012], [5.618, 3.391, 17.522], [6.82, 5.13, 14.746], [1.87, 5.111, 23.773], [8.875, 2.304, 23.829], [9.16, 6.234, 16.639], [0.12, 6.405, 23.396], [8.118, 3.937, 17.601], [1.809, 7.479, 17.09], [1.962, 0.972, 16.96], [2.962, 5.895, 15.908], [10.006, 2.443, 13.142], [3.357, 2.535, 14.225], [10.435, 7.882, 14.598], [1.008, 5.283, 15.241], [3.572, 0.472, 15.43], [7.341, 1.548, 16.047], [9.251, 5.713, 14.263], [3.368, 1.579, 12.294], [6.075, 3.31, 12.179], [3.178, 5.382, 18.177], [4.213, 9.024, 14.304], [8.986, 0.606, 16.981], [3.604, 10.112, 19.618], [5.88, 9.672, 15.64]]}, "structure_after_r2SCAN": {"cell_angstrom": [10.5, 10.5, 29.0], "elements": "O Si O O O Si Si Si Si O O Si O O O O Si O O O O O O Si O Si O O O O O Si O O O O Si O O Si O O Si O Si Si O O O Si Si Si Si O Si Si O Si O O O Si Si O O O O O O O O O O Hf O O O Hf Hf Hf O O O Hf O O O O Hf Hf Hf Hf O Hf Hf O O O O O Hf Hf O O O Hf Hf Hf O O O O O O O Hf O O O O O O O Hf O O Hf Hf Hf O O Hf O O O O Hf O O O O O O Hf O O Dy Dy Ca Dy O O O O Ca O O O Dy Ca Ca O", "tags": "100111011111110000011000110101110111101010111000010100011101000001110001222211122121211111112122112221212221222211121112211212122111221122112212111111111111111111", "positions_angstrom": [[5.851, 0.755, 10.923], [4.524, 10.298, 5.834], [1.972, 4.996, 6.38], [3.32, 0.062, 9.808], [1.623, 4.898, 10.486], [1.399, 7.514, 13.597], [3.104, 3.962, 6.95], [7.183, 8.524, 16.733], [5.772, 9.607, 11.106], [0.863, 8.656, 10.249], [9.381, 3.134, 14.975], [0.826, 9.604, 11.557], [2.688, 2.581, 10.024], [6.933, 5.147, 10.613], [4.598, 0.019, 7.472], [3.506, 0.895, 5.171], [0.924, 6.164, 6.845], [7.426, 4.479, 6.227], [9.435, 8.549, 8.544], [1.611, 8.942, 12.801], [7.338, 9.207, 11.422], [1.912, 10.171, 6.776], [0.801, 6.593, 8.415], [9.848, 1.529, 6.178], [9.924, 6.482, 10.488], [5.604, 5.301, 14.306], [3.828, 8.836, 5.61], [8.082, 1.249, 12.091], [4.62, 3.964, 6.283], [1.006, 6.388, 12.525], [4.247, 4.612, 10.85], [10.467, 7.576, 9.402], [3.237, 8.404, 8.129], [7.462, 2.648, 10.003], [7.114, 9.753, 17.83], [5.683, 5.781, 12.74], [2.808, 1.199, 10.864], [7.57, 10.186, 7.427], [10.06, 4.295, 12.15], [2.565, 8.672, 6.654], [9.803, 9.826, 12.121], [9.697, 3.078, 6.585], [6.8, 1.985, 11.318], [4.868, 9.117, 12.294], [5.686, 4.7, 11.564], [2.15, 1.126, 6.054], [9.974, 0.565, 7.492], [9.91, 5.659, 6.462], [6.497, 2.114, 6.814], [2.965, 4.173, 9.957], [7.138, 0.727, 6.244], [8.488, 10.316, 11.341], [8.919, 4.444, 6.933], [8.658, 4.427, 8.552], [4.135, 9.626, 8.757], [7.347, 4.148, 9.422], [5.37, 9.039, 9.626], [0.37, 5.436, 11.372], [6.092, 4.233, 8.43], [1.277, 0.635, 11.245], [2.488, 2.455, 6.95], [8.942, 10.105, 8.31], [6.124, 3.7, 6.886], [1.508, 7.546, 6.171], [8.492, 1.073, 5.399], [4.341, 4.266, 14.412], [8.807, 0.2, 9.807], [5.149, 6.581, 15.168], [3.309, 4.565, 8.416], [6.03, 0.002, 5.298], [0.724, 1.404, 5.321], [2.814, 2.623, 16.666], [3.959, 1.99, 21.99], [5.709, 3.107, 22.272], [0.462, 4.517, 21.79], [5.702, 4.478, 23.741], [6.639, 7.214, 17.47], [7.701, -0.496, 19.792], [7.172, 3.095, 19.217], [7.462, 0.524, 23.381], [7.46, 9.767, 21.799], [10.706, 6.666, 18.766], [2.208, 9.728, 23.753], [7.408, 3.001, 15.859], [7.456, 7.241, 21.982], [4.198, 7.122, 18.967], [2.777, 7.255, 14.35], [1.323, 1.803, 14.652], [0.448, 9.291, 19.588], [3.924, 2.953, 18.575], [9.447, 5.023, 18.501], [2.342, 6.384, 18.892], [3.947, 4.518, 21.79], [10.552, 7.414, 16.697], [9.213, 3.106, 22.274], [9.206, 4.481, 23.742], [0.387, 1.542, 17.353], [5.347, 3.406, 19.988], [9.214, 9.728, 23.751], [5.71, 9.729, 23.754], [5.707, 8.359, 22.282], [5.656, 0.622, 16.47], [3.956, 9.766, 21.798], [0.58, 3.905, 18.139], [0.462, 1.991, 21.992], [3.953, 5.769, 23.375], [2.21, 3.108, 22.278], [0.485, 2.141, 19.33], [0.461, 9.768, 21.794], [0.455, 7.242, 21.985], [5.713, 1.671, 23.801], [2.202, 6.921, 23.805], [2.337, 2.839, 19.905], [4.225, 0.755, 18.026], [6.088, 8.55, 20.087], [3.961, 0.522, 23.381], [9.252, 3.18, 20.011], [7.499, 5.287, 19.201], [1.745, 0.333, 19.269], [2.212, 1.671, 23.808], [5.707, 6.918, 23.803], [8.735, 8.428, 16.337], [9.558, 0.416, 19.366], [7.454, 5.771, 23.37], [9.131, 8.508, 20.141], [7.452, 4.517, 21.786], [0.68, 3.129, 16.06], [9.207, 8.359, 22.278], [0.461, 0.52, 23.382], [0.56, 9.235, 17.508], [6.843, 1.201, 19.568], [6.087, 6.743, 19.24], [7.463, 1.992, 21.988], [9.203, 6.921, 23.802], [5.614, 2.006, 15.071], [2.111, 8.176, 20.074], [2.205, 8.359, 22.278], [3.955, 7.242, 21.991], [5.921, 2.816, 17.49], [7.053, 4.701, 14.716], [2.206, 4.479, 23.752], [9.211, 1.672, 23.808], [9.421, 5.757, 16.648], [0.455, 5.773, 23.375], [8.406, 3.419, 17.553], [2.108, 7.056, 17.077], [2.251, 0.423, 16.976], [3.163, 5.513, 15.849], [10.256, 2.183, 13.018], [3.584, 2.131, 14.307], [10.692, 7.536, 14.671], [1.234, 4.823, 15.214], [3.865, -0.01, 15.412], [7.65, 1.063, 15.999], [9.49, 5.341, 14.298], [3.499, 1.465, 12.262], [6.076, 3.184, 12.123], [3.397, 4.835, 18.068], [4.504, 8.596, 14.302], [9.268, 0.12, 16.991], [3.945, 9.57, 19.6], [6.181, 9.174, 15.632]]}, "notes_on_the_results": {"known_limit": "Where our DFT code holds a lanthanide's 4f shell in the core, it uses pslibrary's PAW files with an added f projector. That projector was set by agreement with VASP, so a repeat in VASP isn't wholly independent. "}, "run_times": ["melt and quench of 2 cells with the learned potential PET-MAD, 64 runs (162 atoms): 2,986 to 5,353 s each on 4 vCPUs (AMD EPYC, Intel Xeon).", "r²SCAN relaxation in our DFT code, 128 runs (162 atoms): 137 to 1,012 s each on 16 vCPUs (AMD EPYC, Intel Xeon).", "HSE06 single point in our DFT code, 4 runs (162 atoms): 480 to 729 s each on 16 vCPUs (AMD EPYC)."]}